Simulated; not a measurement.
{"material": "amorphous SiO₂/largely crystalline HfO₂ with an oxide layer of 75% Ga and 25% Nd", "family": "dipole layers between amorphous silica and largely crystalline hafnia", "design": {"dopant": "Ga", "codopant": "Nd", "share": 25}, "added_cations_1e14_per_cm2": {"Ga": 5.44, "Nd": 1.81}, "method": "Learned potentials made this structure. NEP89 quenched the two films, and PET-MAD relaxed them, and then, with every mass set to 25 u, melted the middle of the stack at 5000 K, held it at 3200 K for 4.5 ps, cooled it to 1400 K in 9 ps and then to 100 K, and relaxed it. r²SCAN in our DFT code at 500 eV (PAW, Γ point, dipole correction) then relaxed it for up to 12 steps, towards 0.12 eV/Å. Atoms tagged 0 stayed where the potentials put them, and those tagged 2 moved as one body. The undoped stacks' and crystalline oxides' values were calculated beforehand in our DFT code, with the same PAW files. A threshold shift is the vacuum step of a blank, which is the same stack with a layer of HfO₂, less this stack's. The learned potential is poor for open 4f shells, so it melted La in place of Nd, and only the DFT relaxation tells the two apart. There Nd is trivalent, with its 4f electrons held in the core, so their levels are left out of the gap.", "check_against_measurements": "This method missed its check: for six elements, differences between mean shifts were 0.32 V off, where 0.25 was allowed and predicting no change gives 0.44. That supports a large change's direction, and not its size. The other quantities are unchecked. No measured shift was compared for Ga. No measured shift was compared for Nd.", "limits": "There is no silicon channel, gate metal or fixed charge, and the layer was put at the interface by hand. The potentials have no explicit long-range electrostatics. PET-MAD's energies favour large dipoles more than r²SCAN's do, so it probably exaggerates differences between layers. The slab's free faces can set its gap. The melt's height is fixed by an assumed volume for each oxide, which the added thickness mostly repeats.", "note": "This is one small glass. Its step scatters from glass to glass by 0.6 to 1.2 V, depending on the layer, so only the mean of many is a prediction. A state's shares are as our DFT code divides it among the atoms, and another division would give other shares.", "caution": "Some of these results are doubtful; see the notes after them.", "zero_of_the_shifts": "The blank only adds HfO₂ to HfO₂, which should shift nothing, yet its vacuum step lies 0.26 ± 0.05 V from that of the stack with no layer, for an unknown cause. So the zero of these shifts is unsure by about that much, and those from the blank were mostly more negative than the measured ones. This layer's mean shift is negative from the blank and positive from the stack with no layer, so the calculation doesn't show which way it moves a threshold.", "threshold_shift_of_all_cells_V": {"mean": -0.177, "standard_error": 0.075, "cells": 128, "mean_from_the_stack_with_no_layer": 0.088}, "r2SCAN": {"vacuum_step_hafnia_less_silica_eV": -1.259, "slab_gap_eV": 4.223, "highest_filled_state_shares": {"Si": 0.0, "O": 0.95, "Hf": 0.04, "Ga": 0.0, "Nd": 0.0}, "lowest_empty_state_shares": {"Si": 0.02, "O": 0.58, "Hf": 0.16, "Ga": 0.19, "Nd": 0.05}, "threshold_shift_V": -0.137, "largest_force_left_eV_per_angstrom": 0.095, "dopants": {"Ga": {"effective_coordination_number": 4.07, "oxygen_bond_angstrom": 1.861, "share_of_its_oxygens_on_Si": 0.28, "share_of_its_oxygens_on_Hf": 0.67}, "Nd": {"effective_coordination_number": 5.17, "oxygen_bond_angstrom": 2.368, "share_of_its_oxygens_on_Si": 0.27, "share_of_its_oxygens_on_Hf": 0.82}}, "Si_O_Si_bridges": 43, "oxygens_on_one_Si": 10, "O_O_bonds": 0}, "structure_from_the_learned_potentials": {"cell_angstrom": [10.5, 10.5, 29.0], "elements": "Si O O Si O O O O O O O O O O Si O O O O Si O Si O Si O O O Si O O Si O Si Si O O O O O Si O O Si Si Si Si Si O O O O O O Si Si O O O Si Si Si Si O O O O O O Si Si O O O O Hf O O Hf Hf O O Hf O O O O O Hf Hf O O Hf Hf O O Hf O O O O O Hf O O O Hf Hf Hf O O Hf O O O Hf O O O O O O O O Hf O Hf Hf Hf Hf O O O O O O O O Hf Hf Hf Hf O O O Ga Ga O Nd O O O O O O Ga O Nd O Ga Ga O O Ga O", "tags": "10011111001101001000000010101101100110010001010000011001001111001111100122122122222111111222112121112121222112121222112211221121211122121222111111111111111111111111", "positions_angstrom": [[5.833, 5.608, 10.017], [6.033, 1.217, 6.468], [3.886, 8.082, 8.784], [4.733, 4.728, 12.568], [0.307, 9.991, 14.738], [4.601, 5.364, 11.067], [8.537, 9.803, 13.507], [5.567, 3.214, 12.362], [4.447, 2.524, 8.194], [1.002, 2.716, 5.431], [2.04, 4.003, 11.033], [9.742, 0.555, 10.015], [8.086, 0.843, 8.153], [1.431, 8.032, 9.912], [3.244, 1.565, 8.724], [6.092, 9.52, 8.0], [2.798, 8.699, 12.109], [9.304, 9.105, 8.202], [6.905, 5.936, 6.196], [1.547, 9.244, 6.035], [5.449, 5.414, 8.447], [9.769, 4.477, 8.664], [0.288, 3.91, 7.563], [2.596, 6.413, 6.158], [6.276, 0.759, 13.285], [10.462, 9.365, 5.756], [7.832, 9.366, 10.316], [6.982, 0.121, 7.17], [3.391, 4.28, 13.296], [6.897, 4.441, 10.428], [2.14, 1.703, 6.046], [0.119, 2.409, 11.321], [6.556, 8.578, 10.934], [4.805, 9.402, 8.971], [7.857, 9.764, 6.102], [9.104, 3.101, 9.195], [5.629, 5.607, 13.541], [8.753, 5.523, 7.973], [1.642, 5.239, 5.56], [1.781, 2.432, 11.368], [5.622, 3.816, 6.295], [9.032, 7.354, 6.139], [8.516, 5.862, 6.409], [6.929, 9.826, 13.562], [4.952, 2.414, 6.644], [9.895, 8.978, 13.795], [9.152, 8.893, 6.567], [4.192, 6.049, 6.138], [2.104, 0.169, 5.494], [2.278, 7.878, 5.453], [9.487, 4.816, 5.548], [2.653, 1.691, 10.213], [0.248, 8.772, 12.396], [5.515, 5.344, 6.811], [2.284, 7.912, 8.535], [7.914, 2.102, 11.215], [2.138, 6.531, 7.713], [2.01, 1.713, 7.682], [8.689, 10.175, 9.206], [1.48, 8.003, 11.547], [0.826, 4.994, 11.452], [9.339, 2.069, 10.402], [3.814, 0.082, 8.562], [1.738, 9.137, 7.638], [10.374, 5.115, 10.098], [9.616, 7.607, 14.575], [6.47, 7.082, 10.315], [2.146, 1.809, 12.793], [7.1, 3.433, 11.682], [0.465, 4.179, 5.973], [3.65, 2.209, 5.696], [5.276, 9.465, 10.492], [7.383, 10.192, 23.503], [2.135, 3.18, 23.52], [9.399, 3.528, 14.046], [2.135, 10.185, 23.508], [4.578, 6.678, 23.569], [2.244, 8.526, 19.444], [6.008, 3.181, 22.029], [9.822, 3.184, 23.566], [7.382, 3.188, 23.496], [0.762, 10.186, 22.036], [9.824, 6.688, 23.56], [7.99, 4.098, 12.83], [8.981, 4.702, 15.592], [8.903, 8.594, 19.025], [1.17, 3.261, 19.874], [10.203, 1.005, 16.086], [6.914, 4.795, 19.24], [2.135, 6.688, 23.519], [4.579, 3.175, 23.564], [0.764, 3.187, 22.045], [2.318, 5.02, 19.439], [8.677, 3.964, 18.825], [10.148, 4.935, 21.751], [3.625, 0.18, 16.968], [2.171, 8.433, 21.556], [0.995, 10.21, 19.856], [6.479, 10.27, 19.911], [6.288, 3.057, 19.85], [7.419, 8.435, 21.551], [10.054, 4.182, 17.349], [10.146, 8.437, 21.745], [0.824, 6.76, 19.927], [2.174, 4.938, 21.563], [8.677, 8.436, 23.133], [3.427, 1.428, 23.142], [4.69, 3.17, 17.402], [3.295, 3.754, 16.168], [7.421, 4.943, 21.547], [1.524, 1.475, 18.986], [4.578, 10.178, 23.567], [6.291, 6.656, 19.862], [9.824, 10.186, 23.559], [8.674, 1.436, 23.13], [7.418, 1.436, 21.545], [5.578, 1.12, 17.186], [1.719, 6.06, 15.239], [10.147, 1.439, 21.746], [4.891, 1.429, 21.745], [3.341, 1.809, 18.285], [9.009, 1.745, 14.677], [4.896, 4.932, 21.754], [3.427, 8.428, 23.142], [8.504, 0.355, 17.05], [2.642, 7.016, 16.681], [8.674, 4.935, 23.134], [7.031, 8.479, 19.392], [6.009, 10.181, 22.034], [5.789, 3.301, 15.343], [3.592, 8.786, 15.991], [0.5, 3.092, 15.588], [2.171, 1.44, 21.557], [4.895, 8.429, 21.751], [10.278, 2.088, 17.939], [7.384, 6.687, 23.512], [3.992, 4.25, 18.945], [0.765, 6.686, 22.042], [6.014, 6.682, 22.039], [3.43, 4.929, 23.147], [2.068, 4.224, 14.738], [6.237, 8.783, 17.516], [3.162, 6.823, 18.699], [1.258, 5.062, 17.73], [6.815, 10.37, 16.662], [10.198, 7.438, 18.553], [4.487, 6.37, 16.064], [8.05, 1.524, 19.315], [3.97, 1.025, 15.002], [3.587, 9.654, 18.686], [1.172, 8.189, 17.678], [1.608, 0.552, 16.939], [6.948, 6.688, 15.64], [1.338, 6.441, 11.892], [5.843, 5.179, 15.348], [6.385, 9.412, 15.077], [2.525, 10.236, 13.675], [9.321, 6.258, 17.48], [5.533, 7.904, 16.017], [5.307, 2.025, 14.153], [0.407, 4.414, 12.993], [6.494, 8.636, 12.545], [8.738, 6.573, 15.732], [6.203, 4.59, 17.427]]}, "structure_after_r2SCAN": {"cell_angstrom": [10.5, 10.5, 29.0], "elements": "Si O O Si O O O O O O O O O O Si O O O O Si O Si O Si O O O Si O O Si O Si Si O O O O O Si O O Si Si Si Si Si O O O O O O Si Si O O O Si Si Si Si O O O O O O Si Si O O O O Hf O O Hf Hf O O Hf O O O O O Hf Hf O O Hf Hf O O Hf O O O O O Hf O O O Hf Hf Hf O O Hf O O O Hf O O O O O O O O Hf O Hf Hf Hf Hf O O O O O O O O Hf Hf Hf Hf O O O Ga Ga O Nd O O O O O O Ga O Nd O Ga Ga O O Ga O", "tags": "10011111001101001000000010101101100110010001010000011001001111001111100122122122222111111222112121112121222112121222112211221121211122121222111111111111111111111111", "positions_angstrom": [[5.94, 5.685, 9.963], [6.033, 1.217, 6.468], [3.886, 8.082, 8.784], [4.88, 4.808, 12.46], [0.62, 10.173, 14.631], [4.699, 5.43, 10.974], [8.848, 9.912, 13.309], [5.748, 3.318, 12.264], [4.447, 2.524, 8.194], [1.002, 2.716, 5.431], [2.119, 3.993, 10.896], [9.847, 0.594, 9.95], [8.086, 0.843, 8.153], [1.488, 8.13, 9.913], [3.244, 1.565, 8.724], [6.092, 9.52, 8.0], [3.088, 8.711, 12.054], [9.304, 9.105, 8.202], [6.905, 5.936, 6.196], [1.547, 9.244, 6.035], [5.449, 5.414, 8.447], [9.769, 4.477, 8.664], [0.288, 3.91, 7.563], [2.596, 6.413, 6.158], [6.634, 0.945, 13.131], [10.462, 9.365, 5.756], [7.899, 9.466, 10.317], [6.982, 0.121, 7.17], [3.553, 4.264, 13.124], [7.051, 4.558, 10.365], [2.14, 1.703, 6.046], [0.173, 2.45, 11.346], [6.636, 8.648, 10.898], [4.805, 9.402, 8.971], [7.857, 9.764, 6.102], [9.146, 3.103, 9.194], [5.754, 5.74, 13.389], [8.753, 5.523, 7.973], [1.642, 5.239, 5.56], [1.841, 2.456, 11.357], [5.622, 3.816, 6.295], [9.032, 7.354, 6.139], [8.516, 5.862, 6.409], [7.244, 9.998, 13.393], [4.952, 2.414, 6.644], [10.204, 9.143, 13.718], [9.152, 8.893, 6.567], [4.192, 6.049, 6.138], [2.104, 0.169, 5.494], [2.278, 7.878, 5.453], [9.487, 4.816, 5.548], [2.667, 1.651, 10.215], [0.567, 8.865, 12.362], [5.515, 5.344, 6.811], [2.284, 7.912, 8.535], [7.998, 2.152, 11.173], [2.138, 6.531, 7.713], [2.01, 1.713, 7.682], [8.751, 10.222, 9.185], [1.744, 8.055, 11.519], [0.988, 5.066, 11.336], [9.428, 2.082, 10.397], [3.814, 0.082, 8.562], [1.738, 9.137, 7.638], [10.441, 5.156, 10.053], [9.973, 7.81, 14.558], [6.565, 7.164, 10.245], [2.219, 1.853, 12.78], [7.271, 3.536, 11.602], [0.465, 4.179, 5.973], [3.65, 2.209, 5.696], [5.326, 9.495, 10.476], [7.834, 10.565, 23.203], [2.586, 3.554, 23.22], [9.63, 3.664, 13.922], [2.586, 10.559, 23.208], [5.029, 7.051, 23.269], [2.64, 8.849, 19.147], [6.458, 3.554, 21.729], [10.273, 3.558, 23.266], [7.833, 3.561, 23.196], [1.213, 10.559, 21.736], [10.275, 7.061, 23.26], [8.182, 4.197, 12.738], [9.306, 4.874, 15.475], [9.335, 8.915, 18.724], [1.564, 3.637, 19.572], [10.563, 1.222, 15.955], [7.326, 5.149, 18.952], [2.586, 7.061, 23.219], [5.029, 3.549, 23.264], [1.215, 3.56, 21.745], [2.732, 5.369, 19.151], [9.048, 4.208, 18.617], [10.598, 5.309, 21.451], [3.998, 0.453, 16.729], [2.622, 8.807, 21.256], [1.428, 10.541, 19.586], [6.924, 10.632, 19.608], [6.666, 3.411, 19.538], [7.87, 8.808, 21.251], [10.451, 4.419, 17.19], [10.596, 8.81, 21.445], [1.232, 7.097, 19.643], [2.625, 5.311, 21.263], [9.128, 8.809, 22.833], [3.878, 1.802, 22.842], [5.1, 3.43, 17.208], [3.665, 4.01, 15.994], [7.872, 5.317, 21.247], [1.933, 1.806, 18.765], [5.029, 10.551, 23.267], [6.738, 7.009, 19.581], [10.275, 10.559, 23.259], [9.125, 1.809, 22.83], [7.869, 1.81, 21.245], [5.938, 1.387, 16.931], [2.103, 6.304, 14.939], [10.597, 1.812, 21.446], [5.342, 1.802, 21.445], [3.753, 2.088, 18.058], [9.349, 1.865, 14.53], [5.347, 5.305, 21.454], [3.878, 8.801, 22.842], [8.84, 0.636, 16.93], [2.972, 7.284, 16.397], [9.125, 5.309, 22.834], [7.478, 8.828, 19.132], [6.459, 10.555, 21.734], [6.136, 3.49, 15.163], [3.854, 9.077, 15.702], [0.791, 3.286, 15.473], [2.622, 1.814, 21.257], [5.345, 8.803, 21.451], [10.626, 2.332, 17.798], [7.835, 7.06, 23.213], [4.394, 4.577, 18.697], [1.216, 7.06, 21.742], [6.464, 7.055, 21.739], [3.881, 5.302, 22.847], [2.343, 4.412, 14.633], [6.606, 9.012, 17.293], [3.548, 7.146, 18.414], [1.643, 5.405, 17.427], [7.18, 10.623, 16.477], [10.59, 7.725, 18.269], [4.834, 6.661, 15.868], [8.431, 1.895, 19.034], [4.271, 1.187, 14.744], [4.035, 9.916, 18.426], [1.537, 8.49, 17.386], [1.99, 0.851, 16.756], [7.28, 6.904, 15.312], [1.619, 6.471, 11.759], [6.144, 5.39, 15.17], [6.744, 9.648, 14.925], [2.778, 10.302, 13.581], [9.61, 6.473, 17.364], [5.921, 8.135, 15.789], [5.618, 2.19, 13.992], [0.603, 4.545, 12.887], [6.679, 8.755, 12.506], [9.033, 6.73, 15.604], [6.588, 4.919, 17.151]]}, "notes_on_the_results": {"known_limit": "Where our DFT code holds a lanthanide's 4f shell in the core, it uses pslibrary's PAW files with an added f projector. That projector was set by agreement with VASP, so a repeat in VASP isn't wholly independent. "}, "run_times": ["melt and quench of 2 cells with the learned potential PET-MAD, 64 runs (164 atoms): 2,640 to 5,559 s each on 4 vCPUs (AMD EPYC, Intel Xeon).", "r²SCAN relaxation in our DFT code, 128 runs (164 atoms): 117 to 1,167 s each on 16 vCPUs (AMD EPYC, Intel Xeon).", "HSE06 single point in our DFT code, 4 runs (164 atoms): 481 to 775 s each on 16 vCPUs (AMD EPYC, Intel Xeon)."]}